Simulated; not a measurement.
{"formula": "BaAu2In", "space_group": "Pnma", "property": "electric field gradients and quadrupole couplings", "method": {"name": "r²SCAN", "program": "dft", "known_error": "These runs use's own PAW data, which differ from the ground state's."}, "notes": ["The gradients are for atoms at rest. Vzz is the tensor's principal value of largest size. A coupling is the size of eQVzz/h, for the isotope's tabulated quadrupole moment Q (Stone, IAEA, INDC(NDS)-0833, 2021).", "Spin–orbit coupling is left out, which can move the gradients at and beside Au and In. In our tests it moved some heavy elements' by next to nothing, and Bi's in Bi₂Se₃ by over half."], "caution": "Some of these results are doubtful; see the notes after them.", "values": {"sites": {"Ba": {"Vzz_1e21_V_per_m2": 2.89, "asymmetry": 0.65, "isotope": "137Ba", "quadrupole_coupling_size_MHz": 16.5, "highest_NQR_line_MHz": 8.79}, "Au": {"Vzz_1e21_V_per_m2": 28.4, "asymmetry": 0.97, "Vzz_axis": "at 85° to its shortest bond (to In)", "isotope": "197Au", "quadrupole_coupling_size_MHz": 376, "highest_NQR_line_MHz": 215}, "In": {"Vzz_1e21_V_per_m2": 9.35, "asymmetry": 0.02, "isotope": "115In", "quadrupole_coupling_size_MHz": 175, "highest_NQR_line_MHz": 29.1}}}, "structure": {"cell": {"a": 8.209, "b": 7.256, "c": 7.217}, "sites": [["Ba", "4c", 0.0099, 0.25, 0.1678], ["Au", "8d", 0.1802, 0.0558, 0.566], ["In", "4c", 0.3614, 0.25, 0.8394]], "relaxed_in": "r²SCAN", "starting_structure": "a calculated one from the Alexandria database"}, "ground_state": {"method": "r²SCAN", "program": "dft", "energy_above_hull_meV_per_atom": 42, "magnetic_order": "none"}, "notes_on_the_results": {"notes": ["By Löwdin's projections in the DFT code, Au's d orbitals hold 9.69 electrons, and dxy + dx²−y² − (dxz + dyz)/2 − dz² is −0.03, with z along the axis of Vzz. These counts move charge from anions to cations, so they compare only between sites with like neighbours, and to about 0.03 electron. A positive imbalance makes Vzz more positive, but uneven p orbitals, which aren't counted, often outweigh it.", "The gradient at Au is less sure than the known error says. Those of linear gold(I) were 11 to 38% too small, and those of square-planar gold(III) up to 1.9 mm/s off, most of all where the measured one is near zero.", "At Ba and In, a coarser mesh of k-points may change the gradient by up to a quarter, or by 0.04 × 10²¹ V/m² where it is small.", "Where the asymmetry is near 1, Vzz's sign and axis say little."]}, "run_times": {"this_property": ["r²SCAN single point with electric field gradients (16 atoms, 490 k-points): 2.8 min on 4 vCPUs (Intel Xeon).", "r²SCAN single point with electric field gradients on a coarser k-mesh as a check (16 atoms, 200 k-points): 78 s on 4 vCPUs (Intel Xeon).", "r²SCAN single point (16 atoms, 200 k-points): 16 s on 16 vCPUs (AMD EPYC).", "Together these used 21 vCPU-minutes."]}}